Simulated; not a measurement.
{"formula": "Cs2I3O8(IO3)", "space_group": "P6_3", "property": "orbital make-up of the electronic states", "method": {"name": "r²SCAN, with Löwdin's projections of the states", "program": "our DFT code", "known_error": "In our tests on 61 crystals, our DFT code and VASP agreed within 0.05 eV on a centre and 1 point on a share nine times in ten, but another choice of orbitals often changes a share by 10 to 60% of itself, and typically moves a centre by 0.1 eV, or by 0.3 for an early metal's d and 0.7 for a metal's p."}, "notes": ["Our DFT code projects the states on free atoms' orbitals, made orthogonal by Löwdin's method, and our own script averages over energy, so counts and shares are approximate.", "A shell's centre is the mean energy of the middle 80% of its filled states, over all its element's atoms, and its marks are the means around their 10% and 90% points. Its count includes its share of the bonds, so a formally empty shell has one too.", "What a shell has below the lowest energy that is counted, as in the 2s bands of N, O and F, is left out, so its count can be short.", "Energies are from the valence-band top, and states are counted down to −12 eV, or −17 for Cs 5p. A shell may have gaps between its marks, so its centre is a mean and needn't be a level. Weight in a distant band can pull a mark far out, and the centre too.", "The shares of the highest filled and the lowest empty state are means over any states that are degenerate with them. Those within 0.3 eV can differ, since a flatter band nearby can outweigh that state.", "The rest of the states lies in shells that aren't named, such as most elements' outer s, or in no orbital, as between the atoms. Most metals' empty p shells aren't projected on, so their neighbours' counts and shares take in part of that weight.", "The empty d shell of Cs isn't projected on, so the other atoms' shares take in part of that weight.", "These states are calculated without spin–orbit coupling, which would split Cs 5p and I 5p.", "The remaining notes are on the crystal's structure and ground state.", "The gap in r²SCAN is typically 20 to 30% too narrow, by our tests."], "structure": {"cell": {"a": 7.311, "c": 13.874}, "sites": [["Cs", "2b", "1/3", "2/3", 0], ["Cs", "2b", "1/3", "2/3", 0.3722], ["I", "2a", 0, 0, 0.4262], ["I", "6c", 0.1407, 0.807, 0.6761], ["O", "2a", 0, 0, 0.1682], ["O", "2b", "1/3", "2/3", 0.6957], ["O", "6c", 0.0535, 0.6672, 0.1837], ["O", "6c", 0.0931, 0.8404, 0.8662], ["O", "6c", 0.1147, 0.7616, 0.5486]], "relaxed_in": "r²SCAN", "starting_structure": "a calculated one from the Materials Project"}, "values": {"filled_shells": {"Cs 5p": {"electrons_per_atom": 6.0, "centre_eV": -6.03, "lower_mark_eV": -6.3, "upper_mark_eV": -5.1}, "I 5p": {"electrons_per_atom": 2.2, "centre_eV": -5.07, "lower_mark_eV": -8.0, "upper_mark_eV": -2.3}, "O 2p": {"electrons_per_atom": 4.9, "centre_eV": -2.28, "lower_mark_eV": -5.8, "upper_mark_eV": -0.7}}, "shares_within_0.3_eV_of_the_valence_band_top_percent": {"O 2p": 78, "I 5p": 8, "the rest": 14}, "shares_within_0.3_eV_of_the_conduction_band_bottom_percent": {"I 5p": 53, "O 2p": 31, "the rest": 15}, "shares_of_the_highest_filled_state_percent": {"O 2p": 77, "I 5p": 8, "the rest": 15}, "shares_of_the_lowest_empty_state_percent": {"I 5p": 54, "O 2p": 29, "the rest": 16}}, "ground_state": {"method": "r²SCAN", "program": "our DFT code", "energy_above_hull_meV_per_atom": 0, "magnetic_order": "none"}, "notes_on_the_results": {"notes": ["The highest energy at which Cs 5p holds most of the states is −5.87 eV, and the next band begins 0.05 eV above that."]}, "run_times": {"this_property": ["Our DFT code, r²SCAN single point with density of states (34 atoms, 48 k-points, 324-point k-mesh for the density of states): 1.7 min on 16 vCPUs (AMD EPYC)."]}}